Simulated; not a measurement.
{"formula": "ScMg2Sn", "space_group": "P4/mmm", "property": "orbital make-up of the electronic states", "method": {"name": "r²SCAN, with Löwdin's projections of the states", "program": "our DFT code", "known_error": "In our tests on 61 crystals, our DFT code and VASP agreed within 0.05 eV on a centre and 1 point on a share nine times in ten, but another choice of orbitals often changes a share by 10 to 60% of itself, and typically moves a centre by 0.1 eV, or by 0.3 for an early metal's d and 0.7 for a metal's p."}, "notes": ["Our DFT code projects the states on free atoms' orbitals, made orthogonal by Löwdin's method, and our own script averages over energy, so counts and shares are approximate.", "A shell's centre is the mean energy of the middle 80% of its filled states, over all its element's atoms, and its marks are the means around their 10% and 90% points. Its count includes its share of the bonds, so a formally empty shell has one too.", "Energies are from the Fermi level, and states are counted down to −17 eV. A shell may have gaps between its marks, so its centre is a mean and needn't be a level. Weight in a distant band can pull a mark far out, and the centre too.", "Densities of states are of both spins, and are converged to about 5%, except beside narrow peaks and in dips. Those at the Fermi level are averaged over about 0.1 eV, so beside a steep edge they take in its tail.", "The rest of the states lies in shells that aren't named, such as most elements' outer s, or in no orbital, as between the atoms. Most metals' empty p shells aren't projected on, so their neighbours' counts and shares take in part of that weight.", "The d shell of Sc is wide enough to take in part of the neighbours' states, so its weight in the filled states and at the Fermi level can be too high.", "These states are calculated without spin–orbit coupling, which would split Sn 5p."], "values": {"filled_shells": {"Sc 3d": {"electrons_per_atom": 2.2, "centre_eV": -1.6, "lower_mark_eV": -4.4, "upper_mark_eV": -0.3}, "Sn 5s": {"electrons_per_atom": 1.6, "centre_eV": -7.89, "lower_mark_eV": -9.0, "upper_mark_eV": -4.1}, "Sn 5p": {"electrons_per_atom": 3.9, "centre_eV": -2.84, "lower_mark_eV": -5.0, "upper_mark_eV": -1.2}}, "states_at_the_fermi_level_per_eV_per_atom": 0.35, "mean_states_per_eV_per_atom_in_ranges_from_the_fermi_level": {"−1.5 to 0 eV": 0.43, "−0.3 to 0 eV": 0.31, "0 to 0.3 eV": 0.43, "0 to 1.5 eV": 0.61}, "shares_at_the_fermi_level_percent": {"Sc 3d": 63, "Sn 5p": 9, "the rest": 27}, "states_at_the_fermi_level_per_eV_per_atom_of_its_element": {"Sc 3d": 0.88, "Sn 5s": 0.002, "Sn 5p": 0.13}}, "structure": {"cell": {"a": 4.357, "c": 4.566}, "sites": [["Sc", "1a", 0, 0, 0], ["Mg", "2e", 0, 0.5, 0.5], ["Sn", "1c", 0.5, 0.5, 0]], "relaxed_in": "r²SCAN", "starting_structure": "a calculated one from the Open Quantum Materials Database"}, "ground_state": {"method": "r²SCAN", "program": "our DFT code", "energy_above_hull_meV_per_atom": 0, "magnetic_order": "none"}, "notes_on_the_results": {"notes": ["Within 1.5 eV of the Fermi level the density of states, per eV and atom and averaged over about 0.1 eV, is highest (1.06) at the upper end of that range. Within 1.5 eV of the Fermi level it is lowest (0.30) at −0.50 eV."]}, "run_times": {"this_property": ["Our DFT code, r²SCAN single point with density of states (4 atoms, 8×8×8 k-mesh, 15×15×15 k-mesh for the density of states): 20 s on 4 vCPUs (AMD EPYC)."]}}